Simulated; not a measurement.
{"material": "amorphous Sn₆₅In₂₈Ga₇ oxide", "nominal_atomic_percent": {"Ga": 2.48, "In": 9.91, "O": 64.6, "Sn": 23.01}, "how_its_cells_were_made": "The learned potential PET-MAD-S 1.6 cooled 6 melts of about 100 atoms (starting temperature 3300 to 4000 K) at 73 to 240 K/ps, with its pressure corrected to DFT's, to 45% of their starting temperature, and then to 300 K in a few ps. VASP, in r²SCAN+rVV10 without spin, then relaxed each glass's atoms and volume at 0 K. Springs kept the hot anions from pairing. So fast a quench leaves more disorder than a real glass has, and the composition may really crystallise or unmix.", "cell": "Number 4 of 6. One cell's values scatter about the glass's.", "atoms_in_the_cell": {"Ga": 3, "In": 11, "O": 67, "Sn": 23}, "structure": {"method": "A learned potential's quench, last relaxed in r²SCAN+rVV10 by our DFT code.", "cubic_cell_side_angstrom": 11.046, "positions_angstrom": {"Ga": [[6.72, 9.06, 4.26], [2.9, 9.99, 10.11], [5.65, 3.39, 10.23]], "In": [[10.46, 4.64, 9.21], [6.59, 0.05, 9.68], [10.41, 5.03, 4.84], [4.43, 6.87, 4.56], [0.12, 8.0, 10.77], [5.67, 5.93, 1.54], [3.15, 2.0, 1.47], [10.99, 2.15, 3.22], [7.24, 8.47, 7.38], [3.33, 1.49, 8.77], [9.97, 10.79, 8.37]], "O": [[3.7, 6.2, 2.54], [1.61, 7.89, 6.85], [8.45, 4.84, 5.68], [1.3, 1.8, 4.85], [3.85, 3.1, 10.14], [9.85, 0.38, 3.24], [8.42, 9.27, 3.44], [5.31, 1.24, 8.24], [7.37, 10.53, 5.48], [7.2, 4.28, 3.29], [9.84, 2.84, 4.83], [3.65, 4.31, 6.23], [6.19, 7.07, 3.21], [10.25, 0.56, 6.34], [10.94, 9.28, 4.23], [9.89, 6.38, 10.53], [9.73, 3.17, 7.75], [8.75, 7.0, 8.0], [8.4, 4.4, 9.58], [9.17, 6.3, 3.35], [4.6, 8.48, 0.98], [5.29, 1.65, 1.33], [9.35, 9.27, 6.79], [5.8, 5.51, 5.5], [0.49, 6.07, 8.2], [3.63, 8.34, 9.25], [10.06, 0.32, 10.71], [0.98, 3.64, 10.11], [3.93, 6.99, 6.73], [2.41, 0.87, 10.6], [7.46, 7.79, 5.45], [8.02, 0.59, 8.21], [0.79, 4.23, 6.21], [6.93, 7.0, 0.19], [3.41, 0.07, 2.35], [9.91, 9.04, 1.17], [4.42, 0.94, 5.32], [2.28, 2.21, 7.19], [0.86, 7.31, 2.7], [7.21, 10.66, 0.73], [7.0, 2.13, 10.13], [1.8, 9.21, 0.34], [2.68, 10.52, 8.33], [2.54, 9.79, 5.57], [10.87, 8.96, 8.96], [6.16, 6.7, 8.51], [0.32, 1.28, 8.62], [8.82, 2.04, 1.47], [3.18, 5.29, 8.53], [0.41, 4.3, 3.17], [7.03, 2.37, 6.49], [4.67, 10.62, 10.5], [2.72, 4.06, 1.23], [0.97, 1.82, 1.49], [10.78, 6.97, 5.5], [2.95, 8.59, 3.37], [2.3, 6.16, 4.77], [6.27, 4.12, 0.78], [4.98, 8.82, 5.04], [6.92, 9.0, 9.44], [3.36, 3.23, 3.55], [4.5, 5.97, 10.81], [6.06, 3.98, 8.47], [1.76, 6.54, 0.18], [7.04, 1.68, 3.71], [5.74, 10.25, 3.2], [5.44, 9.76, 7.34]], "Sn": [[9.39, 10.41, 4.99], [2.27, 4.85, 3.01], [2.07, 5.68, 6.89], [0.24, 2.24, 6.67], [10.57, 7.7, 7.4], [5.24, 10.61, 1.37], [5.33, 7.8, 10.14], [3.1, 2.54, 5.4], [8.04, 6.36, 9.74], [9.97, 8.03, 2.88], [3.88, 10.3, 4.14], [7.46, 6.06, 4.44], [7.83, 2.76, 8.37], [5.05, 5.33, 7.4], [7.86, 3.06, 4.83], [3.49, 8.99, 7.27], [6.99, 2.62, 1.93], [1.42, 8.11, 4.73], [6.05, 0.54, 6.55], [0.54, 1.65, 10.59], [9.07, 11.01, 1.4], [2.68, 7.81, 1.52], [2.75, 4.9, 10.46]]}}, "density": {"method": "The volume that VASP's r²SCAN+rVV10 gave after the learned potential's quench.", "known_error": "It was 4% from the measured density (root mean square) in 45 oxide glasses and dense films.", "g_per_cm3": 6.5}, "thermal_conductivity": {"method": "Calculated by the harmonic theory of Allen and Feldman, in r²SCAN+rVV10 without spin, by our plane-wave PAW DFT code. That relaxed the cell's atoms again at its volume, to 0.003 eV/Å, and found its force constants by perturbation theory, at 500 eV and Γ. They were interpolated to 4×4×4 wavevectors, with the long-ranged forces of the Born charges. A mode's diffusivity sums its couplings to the others by the heat flux, and we gave that sum's delta function a Gaussian's standard deviation of 1.1 meV, which is four spacings of the lower half of the modes. The modes have Bose–Einstein statistics, and the structure is frozen at every temperature. Anharmonicity, the long free paths of sound waves, any electrons' heat and a film's interfaces are left out.", "known_error": "It usually reads low, and it failed its check on films. For about 55 bulk oxide glasses at room temperature, it gave a median 0.8 of the measured value, and 0.65 to 1.1 for eight in ten. About a quarter of those were measured as diffusivities, which we multiplied by our own heat capacities. For 19 oxide and nitride films the median was 0.8 too, but that range was 0.5 to 1.6, and it predicted the changes between one laboratory's films no better than assuming none. In–Zn and In–Ga–Zn oxides read 0.45 to 0.75, and no oxide of Hf or Zr could be checked. Other temperatures are nearly unchecked, and the cold values can be much lower still, as Si₃N₄'s was at 100 K.", "at_300_k_w_per_m_k": 0.809, "along_x_y_and_z_at_300_k_w_per_m_k": [0.776, 0.849, 0.801], "by_temperature_w_per_m_k": {"100 K": 0.435, "150 K": 0.582, "200 K": 0.685, "250 K": 0.758, "300 K": 0.809, "400 K": 0.871, "500 K": 0.905, "600 K": 0.925}}, "dielectric_response": {"method": "Perturbation theory in r²SCAN+rVV10 by our DFT code, on a shifted 2×2×2 mesh, with the ions' part from the harmonic modes at Γ. One soft mode can dominate that part in a cell.", "known_error": "These weren't themselves checked against measurements. In 356 oxide cells both constants were a median 2% above those of a method in VASP, whose static constant erred by about 25% against measured oxides. That one was 1.6 to 1.8 times too high for five of nine films with much La or Zr, and only 0.4 to 0.6 of the four highest measured constants, those of Nb₂O₅, SrTa₂O₆, LaLuO₃ and a bismuth borate.", "electronic_dielectric_constant": 4.26, "static_dielectric_constant": 13.6, "mean_born_charges_e": {"Ga": 3.09, "In": 3.34, "O": -2.08, "Sn": 4.07}}, "notes_on_the_results": {"remarks": ["1 of the 6 melts showed Bragg peaks at first, and ended amorphous only when cooled again, faster."]}, "run_times": ["r²SCAN+rVV10 relaxation, perturbation theory with a field and Allen–Feldman sums in our DFT code (104 atoms): 936 s on 16 vCPUs (AMD EPYC)."]}